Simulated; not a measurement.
{"formula": "Y4GaSbS9", "space_group": "Aea2", "property": "spin–orbit splittings at the band edges", "method": {"name": "r²SCAN with spin–orbit coupling", "program": "dft", "known_error": "In our tests on 11 semiconductors with no atom heavier than tellurium, r²SCAN's split-off energies were typically 5% under the measured ones (in Carrier and Wei, arXiv:cond-mat/0403409), while its gaps are usually too narrow, and its spin splittings have had only one test against measurement (Sakano et al., arXiv:1205.3005)."}, "notes": ["The bands, and so the gap, were made self-consistent with spin–orbit coupling, with no atom moved.", "Coordinates of k are in the reciprocal axes of the conventional cell.", "The remaining notes are on the crystal's structure and ground state.", "The gap in r²SCAN is typically 20 to 30% too narrow, by our tests."], "structure": {"cell": {"a": 13.515, "b": 13.885, "c": 14.133}, "sites": [["Y", "8b", 0.0992, 0.1713, 0], ["Y", "8b", 0.104, 0.1096, 0.453], ["Y", "8b", 0.1868, 0.1658, 0.7187], ["Y", "8b", 0.1891, 0.3902, 0.4917], ["Ga", "8b", 0.0901, 0.3946, 0.227], ["Sb", "8b", 0.1143, 0.4209, 0.7633], ["S", "4a", 0, 0, 0.0079], ["S", "4a", 0, 0, 0.6344], ["S", "8b", 0.0141, 0.1926, 0.8192], ["S", "8b", 0.0699, 0.2543, 0.5744], ["S", "8b", 0.0817, 0.0943, 0.2567], ["S", "8b", 0.0994, 0.4099, 0.936], ["S", "8b", 0.1881, 0.3005, 0.1321], ["S", "8b", 0.1969, 0.4862, 0.3154], ["S", "8b", 0.2446, 0.232, 0.3872], ["S", "8b", 0.2464, 0.0579, 0.0709]], "relaxed_in": "r²SCAN", "starting_structure": "a measured one from the Crystallography Open Database"}, "values": {"r²SCAN_gap_without_the_coupling_eV": 2.61, "r²SCAN_gap_with_the_coupling_eV": 2.56, "valence_top_at": "near k = (0.33, 0, 0)", "conduction_bottom_at": "near k = (0.08, 0, 1)", "valence_spin_splitting_meV": 29, "conduction_spin_splitting_meV": 13, "conduction_spin_splitting_coefficient_α_eV_Å": 0.17}, "measured": ["Measured on Y4GaSbS9 (orthorhombic): band gap 2.06 eV."], "ground_state": {"method": "r²SCAN", "program": "dft", "energy_above_hull_meV_per_atom": 0, "magnetic_order": "none"}, "notes_on_the_results": {"notes": ["Without the coupling, neither edge is a threefold level that lies clear of the other bands, so no split-off energy is given.", "Spins at the valence edge: the band's two branches lie 29 meV apart. The edge lies 0.078 Å⁻¹ from the zone-boundary point k = (0.5, 0, 0), where time reversal makes them meet, and 29 meV higher than the band there. The mean of the two branches is higher at the edge too, and without the coupling the edge already lies 0.07 Å⁻¹ from that point. So it has been moved by something besides the splitting, and no linear coefficient describes it. Close to that point the band's branches part by 2αk, with α of 0.58 eV Å along [1 0 0] and next to nothing across it, which doesn't count as the edge's.", "Spins at the conduction edge: the band's two branches lie 13 meV apart. The edge lies 0.039 Å⁻¹ from the zone-boundary point k = (0, 0, 1), where time reversal makes them meet, and 4.0 meV lower than the band there. Near that point they part by 2αk, with a linear coefficient α of 0.17 eV Å along [1 0 0] and next to nothing across it. The spins mix Rashba's pattern with Dresselhaus's. Their component along any one axis makes up at most 89% of their squared length, with each direction of k weighted by its splitting squared. Rashba's pattern makes up 19% of the spins' squared length, with the same weights."]}, "run_times": {"this_property": ["r²SCAN+SOC single point with band energies (60 atoms, 8 k-points, with a search for the band edges over many further k-points): 11 min on 16 vCPUs (AMD EPYC)."]}}